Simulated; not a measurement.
{"formula": "Ag2TcF7", "space_group": "C2/c", "property": "relaxed structure and formation energy", "method": {"name": "r²SCAN", "program": "dft", "known_error": "On oxides and halides in our tests, it missed measured formation enthalpies by 0.07 eV per atom and volumes by 1% on average. Its competing phases and elements may have used any of our builds. Put on one zero, their energies agreed within 0.13 meV per atom in nine of ten, but about one magnetic run in fifty ended in another state."}, "notes": ["The hull is built from a list of measured and predicted phases of these elements, in the same method. Most of those were relaxed by a learned potential and then loosely by DFT, which in a few left the potential's cell as it was.", "In our tests the cohesive energies of 22 transition metals missed by 0.4 eV per atom on average, and a compound carries its elements' errors in proportion.", "The density takes Tc's mass number as 98.", "A label such as F1 counts that element's sites, in the structure's order.", "The formation energy is relative to fcc Ag, hcp Tc and F₂ molecules.", "Our list of phases has no other structure of this formula, so none was compared.", "Technetium has no stable isotope, so this crystal is radioactive.", "r²SCAN can choose the wrong magnetic order, or give one to a crystal that really has none."], "caution": "Some of these results are doubtful; see the notes after them.", "structure": {"cell": {"a": 12.872, "b": 6.308, "c": 8.831, "beta": 129.48}, "sites": [["Ag", "8f", 0.189, 0.0738, 0.2741], ["Tc", "4e", 0, 0.6171, 0.25], ["F", "4e", 0, 0.9259, 0.25], ["F", "8f", 0.0892, 0.3456, 0.0251], ["F", "8f", 0.1172, 0.3698, 0.368], ["F", "8f", 0.1593, 0.3053, 0.7827]], "relaxed_in": "r²SCAN", "before_relaxation": {"source": "a calculated one from the Alexandria database", "space_group": "C2/c", "cell": {"a": 13.075, "b": 6.461, "c": 9.146, "beta": 129.08}, "sites": [["Ag", "8f", 0.1924, 0.0841, 0.2809], ["Tc", "4e", 0, 0.629, 0.25], ["F", "4e", 0, 0.9352, 0.25], ["F", "8f", 0.0931, 0.34, 0.0202], ["F", "8f", 0.1176, 0.3841, 0.357], ["F", "8f", 0.1539, 0.2914, 0.7687]]}}, "values": {"formation_energy_eV_per_atom": -1.887, "energy_above_hull_meV_per_atom": 9, "cohesive_energy_eV_per_atom": 3.7, "band_gap_eV": 1.87, "gap_is_direct": true, "least_direct_gap_eV": 1.87, "density_g_per_cm3": 5.36, "volume_Å3_per_atom": 13.84, "magnetic_order": "antiferromagnetic", "kind_of_order_is_decided_in_this_method": true, "net_moment_μB_per_formula_unit": 0.0, "dimensions_of_bonding": 3, "is_polar": false, "nearest_neighbours_Å": {"Tc–F": 1.93, "Ag–F": 2.42}, "neighbours": {"Ag": "7 F at 2.42 to 2.63 Å", "Tc": "7 F (2 at 1.93, 2 at 1.94 and 3 at 1.95 Å)", "F1": "1 Tc at 1.95 Å and 2 Ag at 2.48 Å", "F2": "1 Tc at 1.93 Å and 2 Ag at 2.42 and 2.63 Å", "F3": "1 Tc at 1.95 Å and 2 Ag at 2.45 and 2.51 Å", "F4": "1 Tc at 1.94 Å and 2 Ag at 2.43 Å"}, "shortest_distances_of_other_pairs_Å": {"Ag–Ag": 3.67, "Ag–Tc": 3.69}, "lowest_mixture_of_other_formulas": [{"formula": "AgTcF6", "space_group": "R-3", "share_of_atoms": 0.533, "formation_energy_eV_per_atom": -2.075, "structure_is_by_analogy": true}, {"formula": "Ag6TcF12", "space_group": "R-3", "share_of_atoms": 0.317, "formation_energy_eV_per_atom": -1.583, "structure_is_from": "Alexandria"}, {"formula": "Ag2TcF6", "space_group": "P4_2/mnm", "share_of_atoms": 0.15, "formation_energy_eV_per_atom": -1.924, "structure_is_from": "OQMD"}], "energy_above_that_mixture_meV_per_atom": 9}, "notes_on_the_results": {"notes": ["DFT reaches this structure both by itself and after a learned potential has taken the relaxation's first steps. No distortion of lower symmetry was looked for, except any that an order of spins or orbitals brings, so the crystal may be unstable against one.", "Through its 7 F, Ag shares edges with 3 Ag and 2 Tc, and corners with 1 Ag and 3 Tc. Through its 7 F, Tc shares edges with 4 Ag, and corners with 6 Ag.", "The band gap is direct, at Γ.", "Without a U, the gap in r²SCAN of a compound with moments on an open d shell can be several times too narrow."]}, "run_times": {"relaxation_and_ground_state": ["The learned potential PET-MAD, first guess at the structure, which DFT may not use (20 atoms): 16 s on 4 vCPUs (AMD EPYC).", "r²SCAN single point, 5 runs (20 atoms, 36 k-points): from 5 s (light settings) to 15 s (spin-polarised, light settings) on 4 vCPUs (AMD EPYC), summing to 51 s.", "r²SCAN single point, 12 runs (spin-polarised): from 4 s (20 atoms, 48 k-points, light settings) to 26 s (40 atoms, 24 k-points, light settings) on 16 vCPUs, summing to 2.3 min.", "r²SCAN relaxation, 2 runs (20 atoms, spin-polarised): 10 s (36 k-points, 7 steps) and 10 s (24 k-points, 8 steps) on 16 vCPUs (AMD EPYC).", "r²SCAN single point with band energies, 2 runs (20 atoms, 144 k-points, spin-polarised): 18 s (bands at 5 k-points) and 25 s (bands at 86 k-points) on 16 vCPUs (AMD EPYC).", "Together these used 58 vCPU-minutes."]}}